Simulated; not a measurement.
{"formula": "Cs2K2HgBi2", "space_group": "R-3m", "property": "Bader charges", "method": {"name": "r²SCAN+rVV10, with Bader's analysis of the density", "program": "our DFT code", "known_error": "In our tests on over 100 crystals, our DFT code's and VASP's mean charges of an element differed by 0.01 e in the median, and by about 0.3 e at most, in perchlorates, where our DFT code's match a calculation with all the electrons."}, "notes": ["A Bader charge is not an oxidation state: in a salt it's usually smaller, and in an alloy it also counts how the atoms share the space.", "Our own script averages the atoms' charges, and gives any maximum of the density on a bond between two like atoms of a non-metal or metalloid to those atoms.", "The values leave out spin–orbit coupling.", "The remaining notes are on the crystal's structure and ground state.", "The ground state's two gaps alone don't show whether spin–orbit coupling has inverted the bands.", "Without spin–orbit coupling, the gap in r²SCAN+rVV10 of a compound of Pb, Bi or Po can be far wider than the real one, as it is in PbTe and Bi₂Te₃.", "With spin–orbit coupling a gap in r²SCAN+rVV10 is usually too narrow, unless the bands are inverted, so it needn't be nearer the real one than the gap without."], "values": {"mean_charges_e": {"Cs": 0.69, "K": 0.75, "Hg": -0.47, "Bi": -1.2}, "mean_basin_volumes_Å3": {"Cs": 45.6, "K": 28.5, "Hg": 40.1, "Bi": 72.5}}, "structure": {"cell": {"a": 6.349, "c": 29.935}, "sites": [["Cs", "6c", 0, 0, 0.3761], ["K", "6c", 0, 0, 0.2087], ["Hg", "3a", 0, 0, 0], ["Bi", "6c", 0, 0, 0.0919]], "relaxed_in": "r²SCAN+rVV10", "starting_structure": "a calculated one from the Open Quantum Materials Database"}, "ground_state": {"method": "r²SCAN+rVV10", "program": "our DFT code", "energy_above_hull_meV_per_atom": 12, "magnetic_order": "none"}, "notes_on_the_results": {"notes": ["The basins leave out 4% of the cell, where the density is under 0.001 electrons per bohr³."]}, "run_times": {"this_property": ["Our DFT code, r²SCAN+rVV10 single point with Bader charges (7 atoms, 108 k-points): 42 s on 4 vCPUs (Intel Xeon)."]}}